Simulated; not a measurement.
{"formula": "La2NiPt4Si3", "space_group": "P-4m2", "property": "relaxed structure and formation energy", "method": {"name": "r²SCAN", "program": "our DFT code", "known_error": "On magnetic metals in our tests, it missed measured formation enthalpies by 0.08 eV per atom and volumes by 2% on average. Its competing phases and elements may have used any of our builds. Put on one zero, their energies agreed within 0.13 meV per atom in nine of ten, but about one magnetic run in fifty ended in another state."}, "notes": ["A learned potential took the relaxation's first steps, and DFT finished it. No distortion of lower symmetry was looked for, except any that an order of spins or orbitals brings, so the crystal may be unstable against one.", "The values with spin–orbit coupling rest on a further run, with no atom moved and the spins started along c. All the others leave it out. In our tests on six compounds, our DFT code and VASP differed by 0.01 eV per atom on average in the coupling's effect on the formation energy.", "The hull is built from a list of measured and predicted phases of these elements, in the same method. Most of those were relaxed by a learned potential and then loosely by DFT, which in a few left the potential's cell as it was.", "In our tests the cohesive energies of 22 transition metals missed by 0.4 eV per atom on average, and a compound carries its elements' errors in proportion.", "The states at the Fermi level are averaged over about 0.1 eV.", "A label such as Pt1 counts that element's sites, in the structure's order.", "The formation energy is relative to double hcp La, ferromagnetic fcc Ni, fcc Pt and diamond Si.", "Our list of phases has no other structure of this formula, so none was compared."], "caution": "Some of these results are doubtful; see the notes after them.", "structure": {"cell": {"a": 4.279, "c": 9.913}, "sites": [["La", "2g", 0, 0.5, 0.2382], ["Ni", "1a", 0, 0, 0], ["Pt", "1c", 0.5, 0.5, 0.5], ["Pt", "1d", 0, 0, 0.5], ["Pt", "2g", 0, 0.5, 0.8705], ["Si", "1b", 0.5, 0.5, 0], ["Si", "2g", 0, 0.5, 0.6284]], "relaxed_in": "r²SCAN", "before_relaxation": {"source": "a calculated one from the Alexandria database", "space_group": "P-4m2", "cell": {"a": 4.304, "c": 9.954}, "sites": [["La", "2g", 0, 0.5, 0.2381], ["Ni", "1a", 0, 0, 0], ["Pt", "1c", 0.5, 0.5, 0.5], ["Pt", "1d", 0, 0, 0.5], ["Pt", "2g", 0, 0.5, 0.8689], ["Si", "1b", 0.5, 0.5, 0], ["Si", "2g", 0, 0.5, 0.6275]]}}, "values": {"formation_energy_eV_per_atom": -1.052, "energy_above_hull_meV_per_atom": 63, "cohesive_energy_eV_per_atom": 5.98, "band_gap_eV": 0.0, "states_at_fermi_level_per_eV_per_atom": 0.69, "unenhanced_sommerfeld_coefficient_mJ_per_K2_per_mol_of_atoms": 1.63, "density_g_per_cm3": 10.99, "volume_Å3_per_atom": 18.15, "magnetic_order": "ferromagnetic", "kind_of_order_is_decided_in_this_method": false, "net_moment_μB_per_formula_unit": 0.36, "formation_energy_with_spin_orbit_eV_per_atom": -1.041, "band_gap_with_spin_orbit_eV": 0.0, "dimensions_of_bonding": 3, "is_polar": false, "nearest_neighbours_Å": {"Pt–Si": 2.4, "Ni–Pt": 2.49, "La–Ni": 3.19}, "neighbours": {"La": "2 Ni at 3.19 Å, 6 Si (2 at 3.19 and 4 at 3.30 Å) and 8 Pt (4 at 3.21 and 4 at 3.36 Å) [1 more Si at 3.87 Å]", "Ni": "4 Pt at 2.49 Å, 4 Si at 3.03 Å and 4 La at 3.19 Å", "Pt1 and Pt2": "4 Si at 2.49 Å, 4 Pt at 3.03 Å and 4 La at 3.36 Å", "Pt3": "3 Si (1 at 2.40 and 2 at 2.49 Å), 2 Ni at 2.49 Å and 4 La at 3.21 Å", "Si1": "4 Pt at 2.49 Å, 4 Ni at 3.03 Å and 4 La at 3.19 Å", "Si2": "5 Pt (1 at 2.40 and 4 at 2.49 Å) and 4 La at 3.30 Å [1 more La at 3.87 Å]"}, "shortest_distances_of_other_pairs_Å": {"Si–Si": 3.95}, "lowest_mixture_of_other_formulas": [{"formula": "LaPt2Si", "space_group": "Cmcm", "share_of_atoms": 0.6, "formation_energy_eV_per_atom": -1.232, "structure_is_from": "OQMD"}, {"formula": "LaPt2Si2", "space_group": "P4/nmm", "share_of_atoms": 0.25, "formation_energy_eV_per_atom": -1.189, "structure_is_from": "the Materials Project"}, {"formula": "Ni2Si", "space_group": "Pnma", "share_of_atoms": 0.15, "formation_energy_eV_per_atom": -0.529, "structure_is_from": "the Materials Project"}], "energy_above_that_mixture_meV_per_atom": 63}, "notes_on_the_results": {"notes": ["The magnetic order is undecided, since the lowest states are too close to rank with confidence. DFT often gives a metal weak moments that the real one lacks, so this one's may not be real.", "Its states at the Fermi level have no value with spin–orbit coupling, since the ground state and the further runs with it and without it don't all have the same net moment, which may or may not be the coupling's doing."]}, "run_times": {"relaxation_and_ground_state": ["The learned potential PET-OMat, first guess at the structure, which DFT may not use (10 atoms): 9 s on 4 vCPUs (AMD EPYC).", "Our DFT code, r²SCAN single point, 8 runs (10 atoms): from 10 s (192 k-points, light settings) to 30 s (256 k-points, spin-polarised, light settings) on 4 vCPUs (AMD EPYC), summing to 3.0 min.", "Our DFT code, r²SCAN single point, 6 runs (spin-polarised): from 18 s (10 atoms, 486 k-points) to 58 s (20 atoms, 128 k-points, light settings) on 16 vCPUs (AMD EPYC), summing to 3.2 min.", "Our DFT code, r²SCAN relaxation (10 atoms, 216 k-points, 5 steps): 30 s on 4 vCPUs (AMD EPYC).", "Our DFT code, r²SCAN single point, 2 runs (20 atoms, spin-polarised, light settings): 64 s (96 k-points) and 2.0 min (100 k-points) on 16 vCPUs (AMD EPYC).", "Our DFT code, r²SCAN single point with band energies (10 atoms, 486 k-points, bands at 126 k-points, spin-polarised): 33 s on 16 vCPUs (AMD EPYC).", "Our DFT code, r²SCAN single point with density of states (10 atoms, 147 k-points, 1,176-point k-mesh for the density of states, spin-polarised): 20 s on 16 vCPUs (AMD EPYC).", "Our DFT code, r²SCAN+SOC single point with density of states (10 atoms, 147 k-points, 1,176-point k-mesh for the density of states): 49 s on 16 vCPUs (AMD EPYC).", "Together these used 2.4 vCPU-hours."]}}